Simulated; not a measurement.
{"material": "Ni₃Sn₂ with Pt on 2 of 12 Ni sites", "family": "alloyed compounds of solder joints and wire bonds", "design": {"compound": "Ni3Sn2", "pad_additive": "Pt", "pad_percent": 20, "solder_additive": "none", "solder_percent": 40}, "formula": "Ni5PtSn4", "started_from": "a structure of the plain compound from a list of calculated crystals, which a learned potential may have relaxed", "space_group_of_that_start": "Pnma", "method": "r²SCAN, at 0 K, with the cell and atoms relaxed and without spin–orbit coupling", "check_against_measurements": {"summary": "For plain compounds the change of volume passed its check against diffraction, where differences between two missed by 1.6 percentage points (root mean square, 106 crystals), or 2.1 for those of Fe and Co (19). So did an additive's effect on it in alloys without Fe or Co, missing by 0.8 in 10 series. The heat was compared with calorimetry on 52 crystals, and on 11 additions, whose effects it missed by 3.7 kJ for each mole of atoms, against a bar of 2.5, and the energy above rivals is unchecked.", "properties": {"change of volume": {"bar": "missed, with an error in an additive's effect of 1.01 percentage points in alloys with Fe or Co, the only ones that missed, against a bar of 1 and 1.7 for predicting no change", "least_change_taken_as_resolved": "2.2 percentage points"}, "heat of reaction": {"bar": "missed, with an error in a change of 11 kJ for each mole of atoms, against a bar of 8 and 27 for predicting no change", "least_change_taken_as_resolved": "11.1 kJ/mol of atoms"}}}, "warnings": "The compound is in the lowest of the ordered structures that were tried, which isn't always the one that is known, and it may form only when hot or under pressure. Most measured compounds of Cu, Ni, Fe and Co give out more heat than is calculated, so a positive heat needn't mean that one doesn't form. The rivals are the elements and a list of binary compounds, calculated in the same way, with no solid solutions or ternary compounds. Phonons aren't tested.", "volume_change_on_forming_from_the_solid_elements_percent": -13.1, "heat_of_formation_kJ_per_mole_of_atoms": -31.26, "energy_above_its_rivals_kJ_per_mole_of_atoms": 0.89, "rivals_lowest_mixture_by_shares_of_the_atoms": {"Ni": 0.05, "Ni3Sn2": 0.75, "PtSn": 0.2}, "largest_move_of_an_atom_on_relaxing_angstrom": 0.15, "largest_strain_of_the_cells_shape_percent": 0.4, "passes_the_test_of_stability": true, "test_of_stability": "On relaxing, no atom moves by over 0.6 Å and the cell's shape strains by at most 12%. The crystal also lies at most 5 kJ for each mole of atoms above its rivals, or, if the compound without additives already lies above its own rivals, at most 5 kJ more than that.", "volume_cubic_angstrom_per_atom": 15.479, "density_g_per_cm3": 10.335, "structure_before_relaxing": {"cell_angstrom": [[5.2363, 0.0, 0.0], [0.0, 7.1957, 0.0], [0.0, 0.0, 8.2292]], "symbols": ["Ni", "Ni", "Ni", "Ni", "Ni", "Pt", "Ni", "Ni", "Ni", "Ni", "Pt", "Ni", "Sn", "Sn", "Sn", "Sn", "Sn", "Sn", "Sn", "Sn"], "fractional_positions": [[0.25, 0.59195, 0.12693], [0.75, 0.40805, 0.87307], [0.0042, 0.26385, 0.12473], [0.5042, 0.73615, 0.87527], [0.9958, 0.23615, 0.62473], [0.5042, 0.23615, 0.62473], [0.9958, 0.73615, 0.87527], [0.4958, 0.26385, 0.12473], [0.0042, 0.76385, 0.37527], [0.25, 0.09195, 0.37307], [0.4958, 0.76385, 0.37527], [0.75, 0.90805, 0.62693], [0.25, 0.93929, 0.09657], [0.25, 0.40361, 0.8592], [0.75, 0.59639, 0.1408], [0.75, 0.09639, 0.3592], [0.25, 0.90361, 0.6408], [0.25, 0.43929, 0.40343], [0.75, 0.06071, 0.90343], [0.75, 0.56071, 0.59657]]}, "structure_after_relaxing": {"cell_angstrom": [[5.234, -0.001, 0.0144], [-0.0014, 7.1877, 0.0233], [0.0227, 0.0267, 8.2292]], "symbols": ["Ni", "Ni", "Ni", "Ni", "Ni", "Pt", "Ni", "Ni", "Ni", "Ni", "Pt", "Ni", "Sn", "Sn", "Sn", "Sn", "Sn", "Sn", "Sn", "Sn"], "fractional_positions": [[0.25015, 0.59737, 0.12531], [0.74985, 0.40263, 0.87469], [0.00335, 0.26373, 0.12307], [0.50587, 0.7364, 0.87664], [0.9958, 0.23727, 0.62422], [0.49948, 0.24079, 0.62245], [0.99665, 0.73627, 0.87693], [0.49413, 0.2636, 0.12336], [0.0042, 0.76273, 0.37578], [0.24288, 0.08871, 0.36758], [0.50052, 0.75921, 0.37755], [0.75712, 0.91129, 0.63242], [0.24928, 0.94286, 0.09049], [0.24523, 0.41002, 0.86635], [0.75477, 0.58998, 0.13365], [0.75228, 0.09835, 0.35577], [0.24772, 0.90165, 0.64423], [0.22944, 0.43258, 0.39234], [0.75072, 0.05714, 0.90951], [0.77056, 0.56742, 0.60766]]}, "additives_sites": "One ordered arrangement, the lowest that the learned potential PET-MAD found on relaxing candidates. It also gave the starting volume.", "unused_percentage": "Where the design's additive is \"none\", nothing is added, and the percentage beside it has no effect.", "run_times": ["search of arrangements with the learned potential PET-MAD (20 atoms): 27 s on 16 vCPUs (Intel Xeon).", "r²SCAN relaxation of the cell, 2 runs (20 atoms): 506 to 651 s each on 16 vCPUs (AMD EPYC).", "r²SCAN bands in the DFT code (20 atoms): 140 s on 16 vCPUs (AMD EPYC)."]}